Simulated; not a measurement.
{"formula": "ZnAs2", "space_group": "P2_1/c", "property": "orbital make-up of the electronic states", "method": {"name": "r²SCAN, with Löwdin's projections of the states", "program": "our DFT code", "known_error": "In our tests on 61 crystals, our DFT code and VASP agreed within 0.05 eV on a centre and 1 point on a share nine times in ten, but another choice of orbitals often changes a share by 10 to 60% of itself, and typically moves a centre by 0.1 eV, or by 0.3 for an early metal's d and 0.7 for a metal's p."}, "notes": ["Our DFT code projects the states on free atoms' orbitals, made orthogonal by Löwdin's method, and our own script averages over energy, so counts and shares are approximate.", "A shell's centre is the mean energy of the middle 80% of its filled states, over all its element's atoms, and its marks are the means around their 10% and 90% points. Its count includes its share of the bonds, so a formally empty shell has one too.", "In our tests against measurement (in arXiv:1505.05245 and arXiv:2007.11150), r²SCAN put the d states of Zn and Cd 1.6 to 3.2 eV too high.", "Energies are from the valence-band top, and states are counted down to −17 eV. A shell may have gaps between its marks, so its centre is a mean and needn't be a level. Weight in a distant band can pull a mark far out, and the centre too.", "The shares of the highest filled and the lowest empty state are means over any states that are degenerate with them. Those within 0.3 eV can differ, since a flatter band nearby can outweigh that state.", "The rest of the states lies in shells that aren't named, such as most elements' outer s, or in no orbital, as between the atoms. Most metals' empty p shells aren't projected on, so their neighbours' counts and shares take in part of that weight."], "values": {"filled_shells": {"Zn 3d": {"electrons_per_atom": 10.0, "centre_eV": -7.22, "lower_mark_eV": -7.4, "upper_mark_eV": -6.9}, "As 4s": {"electrons_per_atom": 1.7, "centre_eV": -11.2, "lower_mark_eV": -13.7, "upper_mark_eV": -5.7}, "As 4p": {"electrons_per_atom": 3.8, "centre_eV": -3.38, "lower_mark_eV": -7.8, "upper_mark_eV": -1.1}}, "shares_within_0.3_eV_of_the_valence_band_top_percent": {"As 4p": 86, "Zn 3d": 3, "As 4s": 2, "the rest": 9}, "shares_within_0.3_eV_of_the_conduction_band_bottom_percent": {"As 4p": 64, "As 4s": 20, "Zn 3d": 1, "the rest": 15}, "shares_of_the_highest_filled_state_percent": {"As 4p": 85, "Zn 3d": 3, "As 4s": 2, "the rest": 10}, "shares_of_the_lowest_empty_state_percent": {"As 4p": 59, "As 4s": 25, "Zn 3d": 1, "the rest": 15}}, "structure": {"cell": {"a": 9.272, "b": 7.691, "c": 8.016, "beta": 102.5}, "sites": [["Zn", "4e", 0.0819, 0.2492, 0.3948], ["Zn", "4e", 0.3889, 0.6004, 0.2232], ["As", "4e", 0.0669, 0.7444, 0.8923], ["As", "4e", 0.2377, 0.5127, 0.4329], ["As", "4e", 0.2433, 0.5084, 0.9365], ["As", "4e", 0.3851, 0.5758, 0.7195]], "relaxed_in": "r²SCAN", "starting_structure": "a measured one from the Crystallography Open Database"}, "ground_state": {"method": "r²SCAN", "program": "our DFT code", "energy_above_hull_meV_per_atom": 0, "magnetic_order": "none"}, "notes_on_the_results": {"notes": ["The remaining notes are on the crystal's structure and ground state.", "At its size, the gap in r²SCAN is typically 20 to 40% too narrow, by our tests, and can be under half the real one."]}, "run_times": {"this_property": ["Our DFT code, r²SCAN single point with density of states (24 atoms, 4×4×4 k-mesh, 336-point k-mesh for the density of states): 81 s on 16 vCPUs (AMD EPYC)."]}}